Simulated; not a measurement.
{"formula": "HfS2Br2", "space_group": "P-1", "property": "spin–orbit splittings at the band edges", "method": {"name": "r²SCAN with spin–orbit coupling", "program": "dft", "known_error": "In our tests on 11 semiconductors with no atom heavier than tellurium, r²SCAN's split-off energies were typically 5% under the measured ones (in Carrier and Wei, arXiv:cond-mat/0403409), while its gaps are usually too narrow, and its spin splittings have had only one test against measurement (Sakano et al., arXiv:1205.3005)."}, "notes": ["The bands, and so the gap, were made self-consistent with spin–orbit coupling, with no atom moved.", "The crystal has an inversion, which with time reversal keeps every level twofold, so no band's spins are split.", "Coordinates of k are in the reciprocal axes of the conventional cell.", "The remaining notes are on the crystal's structure and ground state.", "The gap in r²SCAN+rVV10 is typically 20 to 30% too narrow, by our tests."], "values": {"r²SCAN_gap_without_the_coupling_eV": 1.9, "r²SCAN_gap_with_the_coupling_eV": 1.89, "valence_top_at": "near k = (0.42, 0.17, −0.29)", "conduction_bottom_at": "near k = (0.25, 0.17, −0.04)", "valence_spin_splitting_meV": 0, "valence_spin_splitting_coefficient_α_eV_Å": 0, "conduction_spin_splitting_meV": 0, "conduction_spin_splitting_coefficient_α_eV_Å": 0}, "structure": {"cell": {"a": 6.693, "b": 6.856, "c": 7.193, "alpha": 67.36, "beta": 68.14, "gamma": 60.89}, "sites": [["Hf", "2i", 0.1382, 0.2202, 0.0016], ["S", "2i", 0.0618, 0.583, 0.6925], ["S", "2i", 0.2386, 0.4668, 0.1187], ["Br", "2i", 0.1799, 0.9835, 0.7566], ["Br", "2i", 0.4077, 0.8458, 0.243]], "relaxed_in": "r²SCAN+rVV10", "starting_structure": "a calculated one from the Open Quantum Materials Database"}, "ground_state": {"method": "r²SCAN+rVV10", "program": "dft", "energy_above_hull_meV_per_atom": 18, "magnetic_order": "none"}, "notes_on_the_results": {"notes": ["Without the coupling, neither edge is a threefold level that lies clear of the other bands, so no split-off energy is given."]}, "run_times": {"this_property": ["r²SCAN single point (10 atoms, 48 k-points): 13 s on 4 vCPUs (Intel Xeon).", "r²SCAN single point (10 atoms, 180 k-points): 11 s on 16 vCPUs (Intel Xeon).", "r²SCAN single point with band energies (10 atoms, 48 k-points, bands at 156 k-points): 4 s on 16 vCPUs (AMD EPYC).", "r²SCAN single point with band energies, 3 runs (10 atoms, 48 k-points): from 19 s (bands at 45 k-points) to 34 s (bands at 30 k-points) on 4 vCPUs (Intel Xeon), summing to 76 s.", "r²SCAN+SOC single point with band energies (10 atoms, 48 k-points, with a search for the band edges over many further k-points): 18 s on 16 vCPUs (Intel Xeon).", "Together these used 15 vCPU-minutes."]}}